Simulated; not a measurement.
{"formula": "Ca3CoGa3Ge2", "space_group": "P-62m", "property": "orbital make-up of the electronic states", "method": {"name": "r²SCAN, with Löwdin's projections of the states", "program": "our DFT code", "known_error": "In our tests on 61 crystals, our DFT code and VASP agreed within 0.05 eV on a centre and 1 point on a share nine times in ten, but another choice of orbitals often changes a share by 10 to 60% of itself, and typically moves a centre by 0.1 eV, or by 0.3 for an early metal's d and 0.7 for a metal's p."}, "notes": ["Our DFT code projects the states on free atoms' orbitals, made orthogonal by Löwdin's method, and our own script averages over energy, so counts and shares are approximate.", "A shell's centre is the mean energy of the middle 80% of its filled states, over all its element's atoms, and its marks are the means around their 10% and 90% points. Its count includes its share of the bonds, so a formally empty shell has one too.", "Energies are from the Fermi level, and states are counted down to −12 eV, or −17 for Ga 4s, Ga 4p, Ge 4s and Ge 4p. A shell may have gaps between its marks, so its centre is a mean and needn't be a level. Weight in a distant band can pull a mark far out, and the centre too.", "Densities of states are of both spins, and are converged to about 5%, except beside narrow peaks and in dips. Those at the Fermi level are averaged over about 0.1 eV, so beside a steep edge they take in its tail.", "The rest of the states lies in shells that aren't named, such as most elements' outer s, or in no orbital, as between the atoms. Most metals' empty p shells aren't projected on, so their neighbours' counts and shares take in part of that weight.", "The empty d shell of Ca is projected on for the shares, and not for the counts.", "The d shell of Ca is wide enough to take in part of the neighbours' states, so its weight at the Fermi level can be too high.", "The remaining notes are on the crystal's structure and ground state.", "r²SCAN puts the magnetic metals Cr, Fe and Co too low in energy beside many of their compounds, so one that has been made can seem unstable, most of all where that element is among its competing phases.", "r²SCAN can give a metal moments that are too large, or that the real one lacks, and can choose the wrong order."], "caution": "The crystal's structure or ground state is in some doubt; see the notes after the results.", "values": {"filled_shells": {"Co 3d": {"electrons_per_atom": 7.8, "centre_eV": -1.86, "lower_mark_eV": -3.2, "upper_mark_eV": -0.6}, "Ga 4s": {"electrons_per_atom": 1.3, "centre_eV": -6.14, "lower_mark_eV": -9.3, "upper_mark_eV": -2.1}, "Ga 4p": {"electrons_per_atom": 2.5, "centre_eV": -2.79, "lower_mark_eV": -7.8, "upper_mark_eV": -0.5}, "Ge 4s": {"electrons_per_atom": 1.5, "centre_eV": -8.08, "lower_mark_eV": -9.6, "upper_mark_eV": -3.7}, "Ge 4p": {"electrons_per_atom": 3.5, "centre_eV": -1.94, "lower_mark_eV": -5.3, "upper_mark_eV": -0.5}}, "states_at_the_fermi_level_per_eV_per_atom": 0.33, "mean_states_per_eV_per_atom_in_ranges_from_the_fermi_level": {"−1.5 to 0 eV": 0.72, "−0.3 to 0 eV": 0.51, "0 to 0.3 eV": 0.22, "0 to 1.5 eV": 0.31}, "shares_at_the_fermi_level_percent": {"Ge 4p": 25, "Ga 4p": 24, "Ca 3d": 22, "Co 3d": 19, "Ga 4s": 5, "Ge 4s": 1, "the rest": 5}, "states_at_the_fermi_level_per_eV_per_atom_of_its_element": {"Ca 3d": 0.21, "Co 3d": 0.56, "Ga 4s": 0.047, "Ga 4p": 0.24, "Ge 4s": 0.008, "Ge 4p": 0.37}}, "structure": {"cell": {"a": 6.947, "c": 4.284}, "sites": [["Ca", "3f", 0.419, 0, 0], ["Co", "1a", 0, 0, 0], ["Ga", "3g", 0.7703, 0, 0.5], ["Ge", "2d", "1/3", "2/3", 0.5]], "relaxed_in": "r²SCAN", "starting_structure": "a calculated one from the Alexandria database"}, "ground_state": {"method": "r²SCAN", "program": "our DFT code", "energy_above_hull_meV_per_atom": 117, "magnetic_order": "antiferromagnetic"}, "notes_on_the_results": {"notes": ["Within 1.5 eV of the Fermi level the density of states, per eV and atom and averaged over about 0.1 eV, is highest (0.88) at −0.75 eV. Within 1.5 eV of the Fermi level it is lowest (0.19) at +0.30 eV.", "The remaining notes are on the crystal's structure and ground state.", "In its magnetic order, a distortion strains the crystal by up to 0.6% and shifts atoms by up to 0.04 Å, which is averaged out in the structure that is given."]}, "run_times": {"this_property": ["Our DFT code, r²SCAN single point with density of states, 4 runs (18 atoms, 12×12×12 k-mesh for the density of states, spin-polarised): from 3.3 min (7×7×7 k-mesh) to 19 min (10×10×10 k-mesh) on 16 vCPUs, summing to 43 min.", "Of these, the runs added for the analysis of the shells (methods run: r²SCAN) used 5.4 vCPU-hours.", "Of these, the runs added for the analysis of the Fermi level (methods run: r²SCAN) used 6.1 vCPU-hours.", "A calculation may also rest on runs that weren't added for it."]}}